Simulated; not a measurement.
{"material": "amorphous SiO₂/largely crystalline HfO₂ with an oxide layer of 50% W and 50% Zr", "family": "dipole layers between amorphous silica and largely crystalline hafnia", "design": {"dopant": "W", "codopant": "Zr", "share": 50}, "added_cations_1e14_per_cm2": {"W": 3.63, "Zr": 3.63}, "method": "Learned potentials made this structure. NEP89 quenched the two films, and PET-MAD relaxed them, and then, with every mass set to 25 u, melted the middle of the stack at 5000 K, held it at 3200 K for 4.5 ps, cooled it to 1400 K in 9 ps and then to 100 K, and relaxed it. r²SCAN at 500 eV (PAW, Γ point, dipole correction) then relaxed it for up to 12 steps, towards 0.12 eV/Å. Atoms tagged 0 stayed where the potentials put them, and those tagged 2 moved as one body. The undoped stacks' and crystalline oxides' values were calculated beforehand in the DFT code, with the same PAW files. A threshold shift is the vacuum step of a blank, which is the same stack with a layer of HfO₂, less this stack's.", "check_against_measurements": "This method missed its check: for six elements, differences between mean shifts were 0.32 V off, where 0.25 was allowed and predicting no change gives 0.44. That supports a large change's direction, and not its size. The other quantities are unchecked. No measured shift was compared for W. No measured shift was compared for Zr.", "limits": "There is no silicon channel, gate metal or fixed charge, and the layer was put at the interface by hand. The potentials have no explicit long-range electrostatics. PET-MAD's energies favour large dipoles more than r²SCAN's do, so it probably exaggerates differences between layers. The slab's free faces can set its gap. The melt's height is fixed by an assumed volume for each oxide, which the added thickness mostly repeats.", "note": "This is one small glass. Its step scatters from glass to glass by 0.6 to 1.2 V, depending on the layer, so only the mean of many is a prediction. A state's shares are as the DFT code divides it among the atoms, and another division would give other shares.", "zero_of_the_shifts": "The blank only adds HfO₂ to HfO₂, which should shift nothing, yet its vacuum step lies 0.26 ± 0.05 V from that of the stack with no layer, for an unknown cause. So the zero of these shifts is unsure by about that much, and those from the blank were mostly more negative than the measured ones. This layer's mean shift is negative from the blank and positive from the stack with no layer, so the calculation doesn't show which way it moves a threshold.", "threshold_shift_of_all_cells_V": {"mean": -0.053, "standard_error": 0.065, "cells": 128, "mean_from_the_stack_with_no_layer": 0.211}, "r2SCAN": {"vacuum_step_hafnia_less_silica_eV": -1.973, "slab_gap_eV": 1.77, "highest_filled_state_shares": {"O": 0.93, "Si": 0.07, "Hf": 0.0, "W": 0.0, "Zr": 0.0}, "lowest_empty_state_shares": {"O": 0.41, "Si": 0.01, "Hf": 0.02, "W": 0.52, "Zr": 0.05}, "threshold_shift_V": 0.424, "largest_force_left_eV_per_angstrom": 0.162, "dopants": {"W": {"effective_coordination_number": 4.4, "oxygen_bond_angstrom": 1.823, "share_of_its_oxygens_on_Si": 0.17, "share_of_its_oxygens_on_Hf": 0.33}, "Zr": {"effective_coordination_number": 4.8, "oxygen_bond_angstrom": 2.042, "share_of_its_oxygens_on_Si": 0.17, "share_of_its_oxygens_on_Hf": 0.39}}, "Si_O_Si_bridges": 44, "oxygens_on_one_Si": 8, "O_O_bonds": 0}, "structure_from_the_learned_potentials": {"cell_angstrom": [10.5, 10.5, 30.0], "elements": "O O Si O O O O O O O Si O O O Si Si O O Si Si O O Si Si O O Si O Si Si O Si Si Si Si Si O Si Si O Si O Si O O O O O Si O O O O O O Si O O O O O O O Si O O Si O O O O O Hf O O Hf O O O O O Hf Hf Hf O Hf O O O O Hf O O O Hf O O Hf Hf O O O O O O O Hf O O O Hf Hf Hf O O O O O O O O Hf O O O Hf Hf Hf O Hf O Hf O O Hf O O O O Hf Hf Hf O O W O O Zr W W W O O O O O O O O O O O O Zr O Zr O O Zr O O O", "tags": "0101110100101101000010010111110001110000000001010000111101111101111110002112122122111122222122111122112112122111211221212211211212222112112212211111111111111111111111111111", "positions_angstrom": [[8.918, 8.432, 8.363], [3.078, 10.364, 12.26], [9.775, 1.052, 7.13], [7.88, 10.351, 10.122], [9.599, 8.558, 10.922], [5.534, 0.448, 11.221], [4.837, 8.443, 7.961], [9.14, 6.683, 13.305], [6.283, 1.078, 8.577], [0.777, 1.049, 6.542], [5.734, 7.391, 11.164], [5.702, 6.305, 5.533], [1.965, 1.761, 9.356], [4.985, 6.578, 9.97], [7.134, 6.383, 6.405], [3.142, 9.066, 11.306], [3.78, 4.45, 5.278], [2.109, 9.531, 5.418], [1.842, 8.138, 6.259], [5.511, 2.351, 7.932], [6.698, 8.507, 14.21], [2.535, 3.349, 7.232], [4.111, 5.93, 5.929], [6.774, 3.478, 11.959], [6.579, 3.515, 7.709], [1.692, 8.367, 11.444], [0.47, 1.462, 9.905], [2.851, 4.518, 12.782], [0.345, 9.297, 11.634], [8.374, 8.812, 9.88], [4.159, 5.885, 7.553], [8.142, 3.76, 7.431], [2.794, 3.078, 8.801], [9.936, 6.253, 14.71], [10.14, 4.109, 9.749], [9.421, 5.289, 12.439], [8.94, 2.442, 6.83], [2.239, 0.499, 6.116], [9.228, 8.556, 6.773], [8.087, 7.658, 6.003], [5.133, 6.892, 8.396], [8.111, 5.044, 6.406], [3.501, 2.99, 5.967], [4.367, 2.756, 9.0], [4.866, 2.257, 6.457], [0.571, 0.243, 10.961], [2.849, 6.98, 5.61], [5.374, 4.24, 11.578], [3.508, 9.333, 8.291], [3.264, 0.193, 7.397], [6.653, 6.576, 7.948], [2.259, 8.384, 7.828], [7.067, 7.99, 10.444], [0.879, 4.15, 8.794], [10.075, 5.27, 10.984], [4.352, 0.846, 12.267], [0.204, 7.961, 6.316], [2.942, 4.125, 10.198], [7.134, 2.383, 10.814], [6.146, 6.636, 12.527], [4.503, 8.311, 11.721], [0.639, 7.105, 15.372], [8.663, 4.085, 8.942], [6.706, 0.946, 10.165], [3.388, 9.649, 9.83], [8.056, 4.417, 12.305], [3.784, 3.837, 11.507], [10.258, 2.713, 10.663], [0.044, 4.917, 13.764], [9.102, 10.183, 6.521], [2.8, 1.732, 5.185], [9.939, 0.973, 8.75], [10.314, 7.954, 24.388], [5.192, 5.252, 21.202], [8.57, 10.461, 21.114], [6.813, 2.706, 24.391], [5.081, 0.423, 21.179], [1.566, 3.999, 24.763], [3.313, 1.23, 23.001], [6.254, 2.713, 19.526], [10.312, 9.205, 22.805], [3.314, 2.704, 24.389], [2.282, 3.702, 20.674], [0.997, 8.101, 21.191], [3.817, 7.32, 17.844], [10.132, 5.403, 19.787], [8.564, 1.56, 24.815], [3.313, 6.481, 23.003], [6.815, 6.48, 23.003], [8.562, 9.249, 24.763], [8.564, 5.368, 23.29], [0.697, 6.035, 18.209], [10.314, 6.483, 22.999], [1.562, 1.558, 24.813], [1.859, 6.826, 16.96], [5.938, 5.343, 18.887], [3.733, 2.482, 19.941], [10.173, 1.628, 20.606], [3.314, 7.955, 24.39], [5.063, 1.558, 24.814], [10.009, 0.241, 16.31], [3.993, 2.328, 17.197], [10.313, 1.232, 23.002], [2.006, 0.348, 16.002], [9.848, 7.668, 20.215], [5.064, 6.808, 24.815], [4.769, 3.58, 18.455], [6.813, 9.204, 22.806], [10.313, 3.956, 22.808], [8.374, 2.543, 20.81], [7.792, 8.514, 20.025], [5.319, 8.802, 17.974], [6.815, 7.953, 24.39], [0.372, 3.484, 19.796], [2.704, 7.623, 20.392], [5.059, 3.999, 24.764], [8.56, 4.0, 24.765], [0.778, 2.448, 14.123], [6.814, 1.231, 23.003], [2.024, 0.949, 18.547], [8.566, 6.808, 24.815], [5.063, 0.118, 23.29], [6.938, 10.09, 19.093], [1.459, 10.031, 21.018], [3.313, 3.955, 22.805], [4.259, 6.536, 19.854], [6.87, 1.044, 20.517], [1.562, 0.119, 23.288], [10.109, 0.496, 18.902], [5.063, 5.369, 23.291], [5.063, 9.249, 24.763], [8.562, 0.12, 23.29], [6.813, 3.954, 22.807], [4.088, 9.991, 18.819], [7.049, 4.396, 20.491], [1.562, 9.249, 24.761], [8.36, 0.564, 14.043], [7.837, 7.638, 18.3], [3.314, 9.203, 22.806], [10.314, 2.704, 24.391], [3.2, 0.543, 20.273], [1.563, 5.369, 23.291], [1.562, 6.808, 24.815], [5.81, 7.888, 19.914], [5.832, 6.851, 14.419], [8.564, 5.497, 21.198], [3.302, 2.713, 14.705], [3.909, 0.999, 15.851], [1.993, 3.822, 14.258], [0.855, 10.487, 17.582], [6.832, 3.299, 15.192], [1.228, 8.75, 17.708], [1.605, 1.912, 21.256], [4.135, 7.032, 14.488], [8.525, 3.187, 15.343], [8.456, 4.781, 18.821], [6.19, 1.674, 15.756], [0.174, 9.631, 13.224], [1.338, 5.521, 21.16], [5.264, 9.889, 16.245], [2.06, 4.909, 15.681], [6.489, 2.716, 13.389], [3.769, 2.293, 11.993], [6.601, 10.416, 14.602], [6.261, 4.04, 16.83], [7.484, 5.864, 17.355], [6.332, 5.052, 14.544], [4.865, 0.578, 13.81], [10.275, 0.648, 14.376], [6.128, 7.066, 16.305], [3.27, 4.82, 19.144], [8.859, 5.918, 15.868]]}, "structure_after_r2SCAN": {"cell_angstrom": [10.5, 10.5, 30.0], "elements": "O O Si O O O O O O O Si O O O Si Si O O Si Si O O Si Si O O Si O Si Si O Si Si Si Si Si O Si Si O Si O Si O O O O O Si O O O O O O Si O O O O O O O Si O O Si O O O O O Hf O O Hf O O O O O Hf Hf Hf O Hf O O O O Hf O O O Hf O O Hf Hf O O O O O O O Hf O O O Hf Hf Hf O O O O O O O O Hf O O O Hf Hf Hf O Hf O Hf O O Hf O O O O Hf Hf Hf O O W O O Zr W W W O O O O O O O O O O O O Zr O Zr O O Zr O O O", "tags": "0101110100101101000010010111110001110000000001010000111101111101111110002112122122111122222122111122112112122111211221212211211212222112112212211111111111111111111111111111", "positions_angstrom": [[8.918, 8.432, 8.363], [3.148, 10.336, 12.262], [9.775, 1.052, 7.13], [7.924, 10.308, 10.099], [9.656, 8.496, 10.861], [5.618, 0.396, 11.193], [4.837, 8.443, 7.961], [9.264, 6.668, 13.139], [6.283, 1.078, 8.577], [0.777, 1.049, 6.542], [5.762, 7.347, 11.146], [5.702, 6.305, 5.533], [1.994, 1.748, 9.393], [4.971, 6.577, 9.963], [7.134, 6.383, 6.405], [3.211, 9.04, 11.293], [3.78, 4.45, 5.278], [2.109, 9.531, 5.418], [1.842, 8.138, 6.259], [5.511, 2.351, 7.932], [6.802, 8.362, 13.995], [2.535, 3.349, 7.232], [4.111, 5.93, 5.929], [6.867, 3.483, 11.828], [6.579, 3.515, 7.709], [1.771, 8.327, 11.349], [0.484, 1.454, 9.903], [2.985, 4.477, 12.667], [0.408, 9.227, 11.558], [8.403, 8.772, 9.874], [4.159, 5.885, 7.553], [8.142, 3.76, 7.431], [2.794, 3.078, 8.801], [10.159, 6.226, 14.475], [10.16, 4.076, 9.684], [9.516, 5.282, 12.273], [8.94, 2.442, 6.83], [2.239, 0.499, 6.116], [9.228, 8.556, 6.773], [8.087, 7.658, 6.003], [5.133, 6.892, 8.396], [8.111, 5.044, 6.406], [3.501, 2.99, 5.967], [4.367, 2.756, 9.0], [4.866, 2.257, 6.457], [0.578, 0.223, 10.965], [2.849, 6.98, 5.61], [5.46, 4.193, 11.413], [3.508, 9.333, 8.291], [3.264, 0.193, 7.397], [6.653, 6.576, 7.948], [2.259, 8.384, 7.828], [7.104, 7.952, 10.468], [0.884, 4.038, 8.726], [10.141, 5.312, 10.816], [4.4, 0.851, 12.161], [0.204, 7.961, 6.316], [2.955, 4.19, 10.115], [7.232, 2.329, 10.763], [6.149, 6.467, 12.445], [4.569, 8.288, 11.757], [0.926, 7.051, 15.005], [8.663, 4.085, 8.942], [6.768, 0.908, 10.126], [3.464, 9.658, 9.835], [8.141, 4.422, 12.153], [3.862, 3.83, 11.363], [10.273, 2.714, 10.654], [0.174, 4.869, 13.513], [9.102, 10.183, 6.521], [2.8, 1.732, 5.185], [9.939, 0.973, 8.75], [10.387, 7.586, 23.95], [5.269, 4.916, 20.759], [8.614, 10.134, 20.704], [6.886, 2.338, 23.952], [5.154, 0.119, 20.735], [1.639, 3.631, 24.324], [3.386, 0.863, 22.563], [6.322, 2.392, 19.126], [10.385, 8.837, 22.366], [3.386, 2.336, 23.95], [2.338, 3.465, 20.162], [1.231, 7.756, 20.81], [3.952, 7.104, 17.443], [10.171, 5.221, 19.328], [8.637, 1.192, 24.377], [3.386, 6.114, 22.565], [6.888, 6.113, 22.564], [8.635, 8.881, 24.324], [8.637, 5.0, 22.852], [0.857, 5.837, 17.86], [10.387, 6.115, 22.561], [1.635, 1.19, 24.375], [2.048, 6.625, 16.63], [6.043, 5.064, 18.462], [3.8, 2.216, 19.473], [10.25, 1.451, 20.264], [3.387, 7.587, 23.952], [5.136, 1.19, 24.376], [9.871, 0.042, 16.038], [4.291, 2.026, 16.718], [10.386, 0.864, 22.564], [1.779, 0.216, 15.499], [10.053, 7.373, 19.916], [5.137, 6.44, 24.376], [4.87, 3.293, 18.056], [6.886, 8.836, 22.368], [10.386, 3.588, 22.37], [8.415, 2.261, 20.421], [7.93, 8.196, 19.676], [5.417, 8.639, 17.563], [6.888, 7.586, 23.951], [0.425, 3.26, 19.382], [2.879, 7.341, 19.911], [5.132, 3.631, 24.325], [8.633, 3.633, 24.326], [0.769, 2.377, 13.765], [6.887, 0.864, 22.565], [2.098, 0.744, 17.994], [8.639, 6.44, 24.377], [5.136, -0.25, 22.852], [7.049, 9.746, 18.638], [1.616, 9.724, 20.64], [3.386, 3.587, 22.367], [4.43, 6.247, 19.39], [6.946, 0.721, 20.069], [1.635, -0.249, 22.849], [10.189, 0.264, 18.628], [5.136, 5.001, 22.852], [5.136, 8.881, 24.325], [8.635, -0.248, 22.852], [6.886, 3.586, 22.369], [4.105, 9.771, 18.387], [7.154, 4.08, 20.044], [1.634, 8.881, 24.323], [8.441, 0.456, 13.594], [8.256, 7.145, 18.124], [3.387, 8.835, 22.367], [10.387, 2.337, 23.952], [3.266, 0.294, 19.839], [1.636, 5.001, 22.852], [1.635, 6.44, 24.377], [5.964, 7.601, 19.452], [6.026, 6.686, 14.328], [8.615, 5.231, 20.77], [3.223, 2.489, 14.463], [3.76, 0.679, 15.515], [2.014, 3.693, 14.024], [0.8, 10.275, 17.216], [7.19, 2.974, 15.056], [1.297, 8.569, 17.329], [1.705, 1.665, 20.788], [4.324, 6.667, 14.552], [8.894, 3.074, 15.147], [8.558, 4.42, 18.392], [6.887, 1.306, 15.642], [0.261, 9.446, 13.156], [1.434, 5.26, 20.732], [5.231, 9.75, 15.853], [2.08, 4.711, 15.496], [6.563, 2.784, 13.296], [3.816, 2.267, 11.789], [6.739, 10.285, 14.261], [6.469, 3.682, 16.58], [7.646, 5.615, 16.956], [6.819, 5.067, 14.664], [4.97, 0.671, 13.692], [10.353, 0.559, 14.151], [6.395, 7.145, 16.206], [3.368, 4.567, 18.659], [9.193, 5.855, 15.693]]}, "run_times": ["melt and quench of 2 cells with the learned potential PET-MAD, 64 runs (172 atoms): 2,809 to 6,011 s each on 4 vCPUs (AMD EPYC, Intel Xeon).", "r²SCAN relaxation, 128 runs (172 atoms): 131 to 934 s each on 16 vCPUs (AMD EPYC, Intel Xeon).", "HSE06 single point, 4 runs (172 atoms): 763 to 1,164 s each on 16 vCPUs (Intel Xeon)."]}